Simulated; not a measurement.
{"material": "amorphous La₃₅Sc₂₆Ti₂₃Zr₁₆ oxide", "nominal_atomic_percent": {"La": 12.99, "O": 62.89, "Sc": 9.65, "Ti": 8.53, "Zr": 5.94}, "how_its_cells_were_made": "The learned potential PET-MAD-S 1.6 cooled 6 melts of about 99 atoms (starting temperature 3800 to 4300 K) at 85 to 94 K/ps, with its pressure corrected to DFT's, to 45% of their starting temperature, and then to 300 K in a few ps. VASP, in r²SCAN+rVV10 without spin, then relaxed each glass's atoms and volume at 0 K. Springs kept the hot anions from pairing. So fast a quench leaves more disorder than a real glass has, and the composition may really crystallise or unmix.", "cell": "Number 5 of 6. One cell's values scatter about the glass's.", "atoms_in_the_cell": {"La": 12, "O": 61, "Sc": 10, "Ti": 8, "Zr": 6}, "structure": {"method": "A learned potential's quench, last relaxed in r²SCAN+rVV10 by our DFT code.", "cubic_cell_side_angstrom": 10.89, "positions_angstrom": {"La": [[6.23, 0.22, 7.17], [2.72, 6.64, 4.65], [4.23, 10.03, 3.39], [8.5, 3.28, 1.54], [8.31, 10.42, 3.79], [5.6, 4.24, 7.15], [1.08, 9.58, 9.53], [2.72, 4.89, 9.2], [8.86, 4.75, 8.47], [0.55, 3.81, 5.9], [2.26, 3.73, 2.11], [10.03, 0.52, 7.06]], "O": [[7.99, 7.07, 9.54], [7.25, 6.15, 6.94], [8.16, 10.31, 8.53], [3.32, 9.78, 8.27], [4.34, 10.42, 1.03], [6.16, 8.68, 7.65], [6.37, 4.22, 2.12], [4.78, 8.24, 10.21], [4.17, 2.51, 0.6], [9.64, 3.9, 10.46], [1.31, 3.48, 10.61], [8.92, 8.78, 2.35], [4.74, 6.03, 8.47], [1.83, 2.55, 4.19], [2.07, 1.24, 1.95], [9.17, 4.39, 3.72], [7.95, 1.07, 5.82], [2.24, 2.41, 6.77], [8.96, 3.81, 6.29], [10.16, 1.92, 4.7], [10.36, 10.16, 5.0], [6.35, 6.53, 4.26], [10.62, 2.87, 8.24], [6.67, 4.4, 9.81], [9.9, 9.27, 0.03], [10.01, 6.22, 6.46], [2.12, 0.91, 10.01], [6.8, 6.82, 1.1], [10.01, 6.58, 1.16], [2.37, 10.77, 4.56], [4.49, 1.46, 3.62], [4.08, 8.19, 5.93], [10.31, 8.6, 7.9], [9.86, 1.56, 0.63], [7.28, 1.56, 0.06], [1.35, 8.08, 5.99], [0.08, 5.76, 9.23], [10.37, 0.57, 9.35], [2.29, 7.4, 9.02], [7.15, 9.65, 0.23], [4.08, 4.74, 3.28], [2.01, 5.47, 6.85], [4.11, 3.0, 8.72], [8.26, 8.55, 5.87], [4.39, 3.29, 5.42], [5.12, 0.47, 9.46], [6.15, 9.74, 4.57], [10.77, 10.54, 2.41], [0.54, 7.72, 3.28], [1.8, 5.86, 0.62], [1.04, 5.22, 3.95], [1.61, 8.81, 0.85], [9.24, 6.84, 4.0], [7.5, 1.96, 3.35], [6.86, 3.88, 5.03], [3.93, 7.59, 2.57], [10.82, 4.3, 1.83], [4.42, 5.81, 0.47], [4.04, 0.56, 6.41], [1.32, 0.03, 7.4], [6.67, 2.37, 8.1]], "Sc": [[6.19, 8.03, 5.63], [0.76, 0.76, 3.75], [10.33, 8.15, 5.19], [5.99, 6.27, 10.14], [4.15, 7.99, 8.16], [0.72, 6.89, 7.61], [2.51, 9.76, 6.34], [3.09, 7.43, 0.64], [8.39, 7.88, 0.63], [3.04, 1.14, 8.18]], "Ti": [[8.44, 2.6, 4.91], [5.45, 9.91, 10.55], [0.1, 5.29, 0.16], [10.84, 8.88, 1.86], [10.84, 2.39, 10.02], [3.23, 1.89, 5.26], [3.18, 1.01, 0.61], [10.45, 5.81, 3.02]], "Zr": [[5.81, 2.54, 9.97], [5.45, 6.07, 2.37], [8.2, 5.62, 5.19], [5.57, 3.14, 3.64], [8.27, 8.3, 7.93], [8.77, 0.11, 10.51]]}}, "density": {"method": "The volume that VASP's r²SCAN+rVV10 gave after the learned potential's quench.", "known_error": "It was 4% from the measured density (root mean square) in 45 oxide glasses and dense films.", "g_per_cm3": 5.17}, "thermal_conductivity": {"method": "Calculated by the harmonic theory of Allen and Feldman, in r²SCAN+rVV10 without spin, by our plane-wave PAW DFT code. That relaxed the cell's atoms again at its volume, to 0.003 eV/Å, and found its force constants by perturbation theory, at 500 eV and Γ. They were interpolated to 4×4×4 wavevectors, with the long-ranged forces of the Born charges. A mode's diffusivity sums its couplings to the others by the heat flux, and we gave that sum's delta function a Gaussian's standard deviation of 1.1 meV, which is four spacings of the lower half of the modes. The modes have Bose–Einstein statistics, and the structure is frozen at every temperature. Anharmonicity, the long free paths of sound waves, any electrons' heat and a film's interfaces are left out.", "known_error": "It usually reads low, and it failed its check on films. For about 55 bulk oxide glasses at room temperature, it gave a median 0.8 of the measured value, and 0.65 to 1.1 for eight in ten. About a quarter of those were measured as diffusivities, which we multiplied by our own heat capacities. For 19 oxide and nitride films the median was 0.8 too, but that range was 0.5 to 1.6, and it predicted the changes between one laboratory's films no better than assuming none. In–Zn and In–Ga–Zn oxides read 0.45 to 0.75, and no oxide of Hf or Zr could be checked. Other temperatures are nearly unchecked, and the cold values can be much lower still, as Si₃N₄'s was at 100 K.", "cautions": ["Some of these results are doubtful; see the notes after them."], "at_300_k_w_per_m_k": 0.934, "along_x_y_and_z_at_300_k_w_per_m_k": [0.952, 0.921, 0.929], "by_temperature_w_per_m_k": {"100 K": 0.443, "150 K": 0.634, "200 K": 0.771, "250 K": 0.867, "300 K": 0.934, "400 K": 1.02, "500 K": 1.06, "600 K": 1.09}, "notes_on_the_results": {"cautions": ["In this cell, the Bragg reflections are near or over our limit for a glass, so there may be some crystalline order."]}}, "dielectric_response": {"method": "Perturbation theory in r²SCAN+rVV10 by our DFT code, on a shifted 2×2×2 mesh, with the ions' part from the harmonic modes at Γ. One soft mode can dominate that part in a cell.", "known_error": "These weren't themselves checked against measurements. In 356 oxide cells both constants were a median 2% above those of a method in VASP, whose static constant erred by about 25% against measured oxides. That one was 1.6 to 1.8 times too high for five of nine films with much La or Zr, and only 0.4 to 0.6 of the four highest measured constants, those of Nb₂O₅, SrTa₂O₆, LaLuO₃ and a bismuth borate.", "electronic_dielectric_constant": 4.57, "static_dielectric_constant": 27.2, "mean_born_charges_e": {"La": 4.26, "O": -2.57, "Sc": 3.91, "Ti": 4.53, "Zr": 5.06}}, "run_times": ["r²SCAN+rVV10 relaxation, perturbation theory with a field and Allen–Feldman sums in our DFT code (97 atoms): 559 s on 16 vCPUs (AMD EPYC)."]}